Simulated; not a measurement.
{"formula": "Cs2LiVO4", "space_group": "Cmc2_1", "property": "effective masses", "method": {"name": "r²SCAN without spin–orbit coupling or phonons, as the bare bands' conductivity masses, averaged over each edge's carriers at 300 K", "program": "The DFT code and BoltzTraP2 26.3.1"}, "notes": ["A carrier's mass is the harmonic mean over directions.", "The distance to the next band is the least at one k-point, among the states within 0.1 eV of the edge.", "Values are capped at 50 mₑ. A heavier mass is only rough, and the interpolation's noise can make it far too light.", "Coordinates of k are in the reciprocal axes of the conventional cell.", "The remaining notes are on the crystal's structure and ground state.", "In a chromate or an alkali metal's vanadate, the gap in r²SCAN can be too wide, as four were by 15 to 23% in our tests."], "caution": "Some of these results are doubtful; see the notes after them.", "structure": {"cell": {"a": 6.029, "b": 12.244, "c": 8.2}, "sites": [["Cs", "4a", 0, 0.0704, 0], ["Cs", "4a", 0, 0.3935, 0.1363], ["Li", "4a", 0, 0.2044, 0.4144], ["V", "4a", 0, 0.2999, 0.6961], ["O", "4a", 0, 0.1629, 0.6508], ["O", "4a", 0, 0.3612, 0.5084], ["O", "8b", 0.2344, 0.3356, 0.8021]], "relaxed_in": "r²SCAN", "starting_structure": "a measured one from the Crystallography Open Database"}, "values": {"electron_mass_mₑ": 8.6, "electron_masses_by_direction_mₑ": {"along c": 5.4, "along a": 11, "along b": 14}, "electron_density_of_states_mass_mₑ": 9.0, "effective_density_of_conduction_states_at_300_K_per_cm3": 6.7e+20, "conduction_bottom_at": "zone-boundary point k = (0.5, 0.5, 0)", "distance_to_the_next_conduction_band_eV": 0.0, "hole_mass_mₑ": 7.4, "hole_masses_by_direction_mₑ": {"along a": 2.9, "along c": 17, "along b": "over 50"}, "hole_density_of_states_mass_mₑ": 13, "effective_density_of_valence_states_at_300_K_per_cm3": 1.1e+21, "valence_top_at": "zone-boundary point k = (0, 1, 0)", "distance_to_the_next_valence_band_eV": 0.0}, "ground_state": {"method": "r²SCAN", "program": "dft", "energy_above_hull_meV_per_atom": 0, "magnetic_order": "none"}, "notes_on_the_results": {"notes": ["Holes, whose edge lies at the zone-boundary point k = (0, 1, 0): 2.93 mₑ along a, 16.7 along c and 230 along b, with a harmonic mean of 7.40. Their density-of-states mass, with all bands and valleys, is 12.6 mₑ. At the edge's own wavevector, the next band lies 0.05 eV lower. Among the states within 0.1 eV of the edge, that vertical distance falls to zero."], "on_the_method": {"known_error": "We have no test on bands as narrow as its electrons' and holes', whose masses depend strongly on the functional, and whose real carriers often hop as small polarons."}}, "run_times": {"this_property": ["r²SCAN single point with band energies, 5 runs (16 atoms, 45 k-points): from 10 s (bands at 45 k-points) to 27 s (bands at 320 k-points) on 16 vCPUs (AMD EPYC), summing to 98 s.", "r²SCAN single point with band energies (16 atoms, 45 k-points, bands at 1 k-point): 12 s on 4 vCPUs (AMD EPYC).", "BoltzTraP2, band interpolation and Boltzmann transport (16 atoms, 10 bands, 325 irreducible k-points): 5 s on 4 vCPUs (AMD EPYC).", "Together these used 27 vCPU-minutes."]}}